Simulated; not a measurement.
{"formula": "Sr2Ni2GeN", "space_group": "Immm", "property": "magnetocrystalline anisotropy and orbital moments", "method": {"name": "r²SCAN with spin–orbit coupling, in the projected form, by second variation, summed by tetrahedra", "program": "dft", "known_error": "On 20 ferromagnetic metals in our tests, given their measured structures and orders, it had the measured easy direction for 16 and the anisotropy constant within a factor of two for 10, but another order can reverse its sign. r²SCAN has no unique form for spins that can tilt. On 60 random magnets with small cells, in the DFT code but with smearing, older PAW data and coarser k-meshes, the spin–orbit part in its multicollinear form, which we trust less, differed from the projected form's by a median of 21%, and had the other sign for 6. In the projected form, second variation came within 10% of self-consistent runs for 56 of the 58 of those that had both."}, "notes": ["The anisotropy is for 0 K, and includes the dipolar energy. We haven't tested the orbital moments against measurements."], "caution": "The crystal's structure or ground state is in some doubt; see the notes after the results.", "values": {"anisotropy_constant_MJ_per_m3": 0.19, "anisotropy_energy_meV_per_magnetic_atom": 0.067, "easy_axis": "a", "hard_axis": "c", "direction_is_clear_of_the_k_point_error": true, "spin_magnetisation_T": 0.1, "orbital_moments_μB": {"spins along a": {"Ni": 0.025, "Ge": 0.004, "N": 0.001}, "spins along b": {"Ni": 0.028, "Ge": 0.002, "N": 0.005}}}, "structure": {"cell": {"a": 4.017, "b": 6.123, "c": 9.337}, "sites": [["Sr", "4i", 0, 0, 0.316], ["Ni", "4g", 0, 0.2064, 0], ["Ge", "2b", 0, 0.5, 0.5], ["N", "2d", 0.5, 0, 0.5]], "relaxed_in": "r²SCAN", "starting_structure": "a calculated one, made by putting other elements into a structure from the Materials Project or the Crystallography Open Database and relaxing it with the learned potential PET-OMat"}, "ground_state": {"method": "r²SCAN", "program": "dft", "energy_above_hull_meV_per_atom": 6, "magnetic_order": "ferromagnetic", "kind_of_order_is_decided_in_this_method": false}, "notes_on_the_results": {"notes": ["Spin–orbit coupling is added to the collinear state by second variation. In r²SCAN the spin moments within atomic spheres are Ni 0.32, Ge 0.04, N 0.18 μB.", "The easiest direction is a. Spins along b cost 0.067 meV per magnetic atom more, and along c, the hardest, 0.071. The barrier between the first two is K = 0.187 MJ/m³, to within about 0.033 from the k-points and how they are summed.", "In meV per magnetic atom, the energy along b less that along a is made of +0.054 from spin–orbit coupling in second variation with smearing, +0.015 from removing the smearing and −0.002 from the dipolar fields between the atoms (without a sample's shape). Half the change in each element's spin–orbit energy is Sr −0.009, Ni +0.056, Ge −0.003, N +0.005. That splits what two elements cause together equally between them, and would add up to the first part if second order were exact.", "Orbital moments are means over a site's atoms, projected on orthogonalised (Löwdin) atomic orbitals, in second variation, and positive where parallel to the atom's spin.", "The anisotropy field 2|K|/M would be 4.6 T and the hardness 4.73, but no field, magnetic hardness or energy product is given as a value where μ₀M is under 0.2 T.", "The dipolar part is summed over the spin density of the run without spin–orbit coupling. It leaves out each atom's field on itself, taking an atom to be all the points that lie nearest to it. With touching spheres as the atoms, it would be −0.001 meV per magnetic atom, in place of −0.002.", "In its projected form, r²SCAN sees the spin density only along the direction that is being tested, so a tilt of the spins away from that direction has no exchange field.", "The finest k-mesh has 2,880 points. The directions' energies are summed on it by tetrahedra, which have no smearing but converge more slowly with the k-mesh. The density, the spin and orbital moments and the elements' shares have a Gaussian smearing of 0.1 eV. The PAW data and the cutoff, of 561 eV, are the defaults of the DFT code.", "The remaining notes are on the crystal's structure and ground state.", "The magnetic order is undecided, since the lowest states are too close to rank with confidence. DFT often gives a metal weak moments that the real one lacks, so this one's may not be real."]}, "run_times": {"this_property": ["r²SCAN single point (6 atoms, 360 k-points, spin-polarised): 17 s on 4 vCPUs (Intel Xeon).", "NumPy and SciPy, dipolar sum over the spin density: 2 s on 4 vCPUs (Intel Xeon).", "r²SCAN single point with force-theorem magnetic anisotropy, continued from the converged state (6 atoms, 360 k-points, 2,880-point k-mesh for the non-self-consistent bands, spin-polarised): 2.0 min on 4 vCPUs (Intel Xeon).", "Together these used 9.3 vCPU-minutes."]}}